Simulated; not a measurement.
{"film": "amorphous Ga–Zn oxide (Ga:Zn = 5:1)", "defect": "one added H", "method": "Plane-wave PAW DFT in VASP 6.6.1, with the potentials In_d, Ga_d_GW, Zn, O and H, at 450 eV, in a periodic amorphous cell of about 72 metal atoms, made self-consistent at the one k-point (¼, ¼, ¼). Each run begins with a rough one in PBEsol, which in a charged cell gives a BRMIX warning, as it starts from neutral atoms. Every run is a single point at a structure that r²SCAN relaxed in our DFT code, in a cell that a learned potential had quenched. A defect's structure is a minimum from a search about one site. It needn't be the lowest there, nor its charge the stable one. The cell has one defect for about 100 O, and a uniform background cancels any charge. Its O are matched to the perfect film's by the least movement, which also names any vacant site, and a distance from the defect is from the nearest of that site and its H. r²SCAN and LAK are meta-GGAs, and HSE06 is a screened hybrid. A shift is a core electron's binding energy, as XPS sees it, less its element's mean in the perfect cell. An initial-state shift has no hole, and is that of the depth of r²SCAN's 1s level, for the metals too. A shift with the hole comes from the cost in total energy of taking an electron from one atom's O 1s, In 3d, Ga 2p or Zn 2p shell and out of the cell, while the valence electrons relax, without spin, and the atoms and the other core electrons are held. That cost less the 1s level's depth is set against its mean over eight O, or two atoms of that metal, drawn at random from the perfect cell, and the difference is added to the initial-state shift. A defect's cell is aligned with the perfect one on the levels of the half of the atoms that lie furthest from the defect. The atoms described are any hydroxyl's O, the nearest metal to any H on metal and, where electrons are trapped, the nearby metal or pair of metals whose spheres gain most s electrons in r²SCAN. Beside an H, those must also match the metals that hold the electrons in our DFT code. If that leaves no O or no metal, the most changed one is added, which is that within 4 Å whose 1s level the defect moves most, up or down. In, Ga and Zn count as bonded to O within 2.65, 2.35 and 2.5 Å, and to H within 2.45, 2.2 and 2.25, and H to O within 1.3.", "film's_making": "The film is modelled by 8 cubic, periodic and stoichiometric cells of 174 atoms, with no surface and no hydrogen of their own. A learned potential cooled each from a melt, at 10 K/ps from 1,900 to 700 K, at no pressure. r²SCAN relaxed the cells to zero pressure, though a cube keeps a shear stress of about 1 GPa, and aged them: it put a vacancy (neutral, and +2) or a proton at each O, or a hydride beside each metal atom, relaxed, undid that and relaxed again, and kept any form that was over 0.04 eV lower with no O–O or metal–metal bond. A wider search can still find lower ones. A sputtered or ALD film isn't made so, and its structure may differ.", "known_errors": "An initial-state shift can have the wrong sign beside a defect: in our first 450 or so defects, r²SCAN's hole added 0.4 to 1.0 eV at a hydroxyl, and took 0.3 to 1.0 eV from a metal with trapped electrons, 0.2 ± 0.1 from a hydride's metal and 0.1 ± 0.2 from an O beside a vacancy. Beside a charged defect that was alone, with no free carriers, the shifts would be roughly 0.2 eV higher for each positive charge and lower for each negative one, which can be 100% of them, and that isn't added. The few drawn atoms leave the zero of the shifts with a hole unsure by about 0.04 eV, or 8% of a shift of 0.5 eV. In five defects' cells, a cutoff of 600 eV or four k-points moved r²SCAN's shifts by at most 0.01 eV, or 2% of their mean size. Between gases, such shifts were within about 5% of those of PySCF with all electrons, though each metal had only two or three gases. No larger cell was tried, and no second code has repeated a film.", "lab_check": "Against hydroxyls' measured O 1s shifts in eight crystalline hydroxides and oxyhydroxides, r²SCAN's were 14% (0.16 eV) off on average, mostly too small, which passes our bar of 25%. LAK's and HSE06's were 12% off. In amorphous InGaZnO₄, ZnGa₂O₄ and ZnAl₂O₄, seven separations of O 1s from a metal's line, less the same in that metal's own oxide, were 92% (0.23 eV) off in r²SCAN, which misses that bar, though the sources themselves scatter by 0.1 to 0.3 eV. The shifts of metal–metal bonds in GaSe and InSe had the right sign and were 33% too small, but are too few for a test. No shift at a vacancy or a hydride was checked.", "series": "XPS shifts: added H atoms in amorphous Ga–Zn oxide (Ga:Zn = 5:1)", "cell": {"name": "cell 2, site 108", "atoms_with_no_defect": "Ga60 Zn12 O102", "side_Å": 12.89, "film's_density_g/cm³": 5.2}, "charge": "−1", "hydrogen_is": "a hydroxyl", "atoms_within_4_Å_of_the_defect_or_described_below,_by_their_numbers_in_this_cell,_xyz_in_Å": "H 174: 0.00 0.00 0.00; O 104: -0.15 -0.05 -0.95; O 107: 0.76 -0.96 1.68; Ga 41: -1.35 1.04 -1.91; O 108: 0.54 2.51 0.81; Zn 64: -1.28 -1.85 -1.53; O 169: 0.24 -2.77 -0.59; O 140: -2.78 -1.14 -0.27; O 126: -2.23 2.00 -0.49; Ga 18: 0.85 -2.76 1.11; Ga 27: 1.77 1.47 -2.22; Ga 47: -1.18 2.98 0.62; Ga 15: -0.18 -0.56 3.23; O 138: 0.02 2.08 -2.65; O 102: -1.66 -0.50 -2.95; Ga 42: 3.34 0.13 -0.85; Ga 38: 2.63 -0.74 2.10; O 118: -0.57 1.23 3.18; Ga 20: 1.16 2.13 2.59; O 125: -1.91 -1.45 2.73; O 134: 3.67 0.29 0.96; Ga 52: -2.86 -2.19 1.25; O 124: 1.90 0.61 3.37", "about_this_form": ["Its H is bonded as at charge +1, and metals nearby trap the two further electrons. Except in Ga-rich films with no In, such forms nearly always lie over their site's form at +1 in HSE06, even with the Fermi level at the conduction edge.", "The film doesn't go back once this defect is undone, so its changes include a lasting rearrangement."], "atoms": [{"line": "O 1s of atom 104", "is": "a hydroxyl's O", "neighbours_(and_how_many_O_each_metal_has)": "Ga at 1.88 Å (5 O), Zn at 2.20 Å (5 O); H at 0.964 Å", "from_the_defect_Å": 0.96, "in_the_perfect_film": "Ga at 1.77 Å (4 O), Ga at 1.79 Å (4 O)", "moved_from_there_Å": 2.08, "initial-state_shift_in_r²SCAN_eV": -0.67, "of_which_the_change_from_the_perfect_film_eV": 0.24, "shift_with_the_hole_eV": {"r²SCAN": -0.14, "LAK": -0.06, "HSE06": -0.17}}, {"line": "Ga 2p of atom 27", "is": "a metal with a share of the trapped electrons", "neighbours": "O at 1.90, 1.92 and 1.99 Å; nearest metal Ga at 2.48 Å", "from_the_defect_Å": 3.2, "in_the_perfect_film": "O at 1.77, 1.85, 1.85 and 1.88 Å; nearest metal Zn at 3.04 Å", "moved_from_there_Å": 0.32, "s_electrons_gained_in_r²SCAN": 0.1, "initial-state_shift_in_r²SCAN_eV": 0.12, "of_which_the_change_from_the_perfect_film_eV": 0.55, "shift_with_the_hole_eV": {"r²SCAN": -0.28, "LAK": -0.28, "HSE06": -0.31}}, {"line": "Ga 2p of atom 42", "is": "a metal with a share of the trapped electrons", "neighbours": "O at 1.85, 1.88 and 1.91 Å; nearest metal Ga at 2.48 Å", "from_the_defect_Å": 3.45, "in_the_perfect_film": "O at 1.79, 1.83, 1.85 and 1.86 Å; nearest metal Ga at 2.99 Å", "moved_from_there_Å": 0.34, "s_electrons_gained_in_r²SCAN": 0.07, "initial-state_shift_in_r²SCAN_eV": -0.13, "of_which_the_change_from_the_perfect_film_eV": 0.48, "shift_with_the_hole_eV": {"r²SCAN": -0.52, "LAK": -0.55, "HSE06": -0.56}}], "other_atoms_within_4_Å": {"columns": "the atom (and its neighbours), its distance from the defect in Å, its initial-state shift in r²SCAN, and the change in that from the perfect film, in eV", "rows": ["O 107 (Ga3) 2.08 0.26 0.05", "Ga 41 (5 O, was 4 O) 2.56 -0.47 -0.74", "O 108 (Ga3) 2.69 0.76 0.03", "Zn 64 (5 O, was 4 O) 2.72 -0.33 -0.30", "O 169 (Ga2Zn) 2.85 -0.20 0.22", "O 140 (Ga2Zn) 3.02 -0.16 -0.15", "O 126 (Ga3) 3.03 0.24 -0.35", "Ga 18 (4 O, was 5 O) 3.09 0.05 -0.04", "Ga 47 (4 O) 3.26 -0.11 -0.10", "Ga 15 (4 O) 3.28 0.34 0.04", "O 138 (Ga2Zn) 3.37 0.02 -0.15", "O 102 (Ga2Zn) 3.43 -0.76 -0.86", "Ga 38 (5 O) 3.45 -0.07 -0.14", "O 118 (Ga3) 3.45 0.34 -0.08", "Ga 20 (5 O) 3.55 0.35 -0.17", "O 125 (Ga3) 3.63 0.65 -0.01", "O 134 (Ga2Zn) 3.81 -0.21 -0.10", "Ga 52 (4 O) 3.81 0.11 -0.03", "O 124 (Ga3) 3.92 0.10 -0.12"]}, "initial-state_shifts_in_r²SCAN_of_the_cell's_101_O_other_than_a_hydroxyl's": {"mean_change_from_the_perfect_film_of_the_11_within_4_Å_eV": -0.14, "greatest_eV": {"here": 0.76, "at_the_same_sites_in_the_perfect_film": 0.72}, "number_over_+0.8_eV": {"here": 0, "at_the_same_sites_in_the_perfect_film": 0}}, "rough_addition_to_the_shifts_beside_the_defect_if_it_were_alone,_with_no_background_or_free_carriers,_as_a_point_charge_in_the_film's_calculated_static_permittivity_eV": -0.24, "mean_seconds_for_one_hole_on_16_vCPUs,_with_the_last_two_starting_from_r²SCAN's_orbitals": {"the start in PBEsol": 241, "r²SCAN": 311, "LAK": 302, "HSE06": 2787}, "run_times": ["r²SCAN ground state, with core levels and field gradients, in VASP, 2 runs (174 to 175 atoms): 493 to 750 s each on 16 vCPUs (AMD EPYC, Intel Xeon).", "single points with a core hole in r²SCAN, then LAK, then HSE06, in VASP, 3 runs (175 atoms): 3,286 to 4,062 s each on 16 vCPUs (AMD EPYC, Intel Xeon).", "LAK ground state, with core levels and field gradients, in VASP (175 atoms): 620 s on 16 vCPUs (AMD EPYC).", "HSE06 ground state, with core levels and field gradients, in VASP (175 atoms): 3,176 s on 16 vCPUs (Intel Xeon)."]}